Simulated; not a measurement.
{"formula": "RbCuThS3", "space_group": "Cmcm", "property": "relaxed structure and formation energy", "method": {"name": "r²SCAN+rVV10", "program": "our DFT code"}, "notes": ["A learned potential took the relaxation's first steps, and DFT finished it. No distortion of lower symmetry was looked for, except any that an order of spins or orbitals brings, so the crystal may be unstable against one.", "The values with spin–orbit coupling rest on a further run, with no atom moved. All the others leave it out. In our tests on ThN and ThTe, the coupling raised the formation energy by 0.01 eV per atom in our DFT code, but by 0.06 and 0.03 in VASP.", "The hull is built from a list of measured and predicted phases of these elements, in the same method. Most of those were relaxed by a learned potential and then loosely by DFT, which in a few left the potential's cell as it was.", "In our tests the cohesive energies of 22 transition metals missed by 0.4 eV per atom on average, and a compound carries its elements' errors in proportion.", "In our tests the cohesive energies of Th to Cm missed by up to 1 eV per atom.", "A label such as S1 counts that element's sites, in the structure's order.", "The formation energy is relative to bcc Rb, fcc Cu, fcc Th and orthorhombic S₈.", "Our list of phases has no other structure of this formula, so none was compared.", "Thorium has no stable isotope, so this crystal is radioactive.", "r²SCAN+rVV10 puts Cu's and Ag's filled d levels too high, so such a compound's gap is typically 0.6 to 1.1 eV too narrow, and can close."], "structure": {"cell": {"a": 4.081, "b": 14.297, "c": 10.563}, "sites": [["Rb", "4c", 0, 0.2583, 0.25], ["Cu", "4c", 0, 0.5341, 0.25], ["Th", "4a", 0, 0, 0], ["S", "4c", 0, 0.9412, 0.25], ["S", "8f", 0, 0.3769, 0.5669]], "relaxed_in": "r²SCAN+rVV10", "before_relaxation": {"source": "a calculated one from the Alexandria database", "space_group": "Cmcm", "cell": {"a": 4.107, "b": 14.794, "c": 10.61}, "sites": [["Rb", "4c", 0, 0.2567, 0.25], ["Cu", "4c", 0, 0.5301, 0.25], ["Th", "4a", 0, 0, 0], ["S", "4c", 0, 0.9404, 0.25], ["S", "8f", 0, 0.3818, 0.5676]]}}, "values": {"formation_energy_eV_per_atom": -1.694, "energy_above_hull_meV_per_atom": 0, "cohesive_energy_eV_per_atom": 5.12, "band_gap_eV": 2.23, "gap_is_direct": false, "least_direct_gap_eV": 2.25, "density_g_per_cm3": 5.14, "volume_Å3_per_atom": 25.68, "magnetic_order": "none", "formation_energy_with_spin_orbit_eV_per_atom": -1.692, "band_gap_with_spin_orbit_eV": 2.21, "least_direct_gap_with_spin_orbit_eV": 2.24, "dimensions_of_bonding": 3, "is_polar": false, "nearest_neighbours_Å": {"Cu–S": 2.32, "Th–S": 2.77, "Rb–S": 3.32}, "neighbours": {"Rb": "8 S (2 at 3.32, 4 at 3.41 and 2 at 3.75 Å)", "Cu": "4 S (2 at 2.32 and 2 at 2.44 Å) and 4 Th at 3.37 Å [CuS₄ tetrahedron, angles 107 to 114°]", "Th": "6 S (2 at 2.77 and 4 at 2.79 Å) and 4 Cu at 3.37 Å [ThS₆ octahedron, angles 86 to 94°]", "S1": "2 Cu at 2.44 Å (114° apart), 2 Th at 2.77 Å and 2 Rb at 3.32 Å", "S2": "1 Cu at 2.32 Å, 2 Th at 2.79 Å and 3 Rb (2 at 3.41 and 1 at 3.75 Å)"}, "shortest_distances_of_other_pairs_Å": {"Rb–Cu": 3.8}, "lowest_mixture_of_other_formulas": [{"formula": "Cu2Th3S7", "space_group": "P6_3", "share_of_atoms": 0.4, "formation_energy_eV_per_atom": -1.838, "structure_is_by_analogy": true}, {"formula": "Rb2ThS3", "space_group": "C2/m", "share_of_atoms": 0.4, "formation_energy_eV_per_atom": -1.954, "structure_is_from": "Alexandria"}, {"formula": "RbCu2S2", "space_group": "I4/mmm", "share_of_atoms": 0.167, "formation_energy_eV_per_atom": -0.711, "structure_is_by_analogy": true}, {"formula": "Cu", "share_of_atoms": 0.033}], "energy_above_that_mixture_meV_per_atom": -59}, "notes_on_the_results": {"notes": ["Through its 4 S, Cu shares edges with 4 Th, and corners with 2 Cu (Cu–S–Cu 114°). Through its 6 S, Th shares edges with 4 Cu and 2 Th, and corners with 2 Th (Th–S–Th 145°). That count leaves out Rb.", "The relaxed crystal is itself among the listed phases, one built by analogy with a form of RbCuNpS₃.", "No moments survive from a start with parallel spins.", "The band gap is indirect, from Γ to the zone-boundary point k = (0, 1, 0). The least direct gap lies at the zone-boundary point k = (0, 1, 0). Here k is in the reciprocal axes of the conventional cell."], "on_the_method": {"known_error": "On compounds with a large volume per atom in our tests, it missed measured formation enthalpies by 0.06 eV per atom and volumes by 1.7% on average. Its competing phases and elements may have used any of our builds. Put on one zero, their energies agreed within 0.13 meV per atom in nine of ten, but about one magnetic run in fifty ended in another state."}}, "run_times": {"relaxation_and_ground_state": ["The learned potential PET-MAD, first guess at the structure, which DFT may not use (12 atoms): 10 s on 4 vCPUs (AMD EPYC).", "Our DFT code, r²SCAN+rVV10 single point, 3 runs (12 atoms): from 6 s (24 k-points) to 12 s (48 k-points, spin-polarised) on 4 vCPUs (AMD EPYC), summing to 29 s.", "Our DFT code, r²SCAN+rVV10 relaxation (12 atoms, 48 k-points, 6 steps): 12 s on 16 vCPUs (AMD EPYC).", "Our DFT code, r²SCAN+rVV10 single point with band energies (12 atoms, 48 k-points, bands at 52 k-points): 7 s on 16 vCPUs (AMD EPYC).", "Our DFT code, r²SCAN+rVV10 single point with band energies (12 atoms, 48 k-points, bands at 8 k-points): 8 s on 4 vCPUs (AMD EPYC).", "Our DFT code, r²SCAN+rVV10+SOC single point with band energies (12 atoms, 24 k-points, bands at 8 k-points): 12 s on 16 vCPUs (AMD EPYC).", "Together these used 11 vCPU-minutes."]}}